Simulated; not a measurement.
{"formula": "Sc5HfAs6", "space_group": "C2/m", "property": "electric field gradients and quadrupole couplings", "method": {"name": "r²SCAN", "program": "dft", "known_error": "In our tests on 74 crystals, 83 quadrupole couplings of various elements lay typically 10% from the measured ones, and within 25% four times in five, though small ones can be far off."}, "notes": ["The gradients are for atoms at rest. Vzz is the tensor's principal value of largest size. A coupling is the size of eQVzz/h, for the isotope's tabulated quadrupole moment Q (Stone, IAEA, INDC(NDS)-0833, 2021). A site's number counts its element's sites in the structure's order.", "Spin–orbit coupling is left out, which can move the gradients at and beside Hf. In our tests it moved some heavy elements' by next to nothing, and Bi's in Bi₂Se₃ by over half."], "caution": "Some of these results are doubtful; see the notes after them.", "structure": {"cell": {"a": 6.685, "b": 11.571, "c": 6.68, "beta": 109.48}, "sites": [["Sc", "2a", 0, 0, 0], ["Sc", "4g", 0, 0.3326, 0], ["Sc", "4h", 0, 0.1664, 0.5], ["Hf", "2d", 0, 0.5, 0.5], ["As", "4i", 0.2519, 0, 0.7491], ["As", "8j", 0.2486, 0.3343, 0.7488]], "relaxed_in": "r²SCAN", "starting_structure": "a calculated one from the Alexandria database"}, "values": {"sites": {"Sc1": {"Vzz_1e21_V_per_m2": 0.58, "asymmetry": 0.76, "isotope": "45Sc", "quadrupole_coupling_size_MHz": 3.06, "highest_NQR_line_MHz": 0.615}, "Sc2": {"Vzz_1e21_V_per_m2": -0.32, "asymmetry": 0.04, "isotope": "45Sc", "quadrupole_coupling_size_MHz": 1.68, "highest_NQR_line_MHz": 0.36}, "Sc3": {"Vzz_1e21_V_per_m2": -0.2, "asymmetry": 0.05, "isotope": "45Sc", "quadrupole_coupling_size_MHz": 1.07, "highest_NQR_line_MHz": 0.228}, "Hf": {"Vzz_1e21_V_per_m2": 0.22, "asymmetry": 0.05, "isotope": "177Hf", "quadrupole_coupling_size_MHz": 18.2, "highest_NQR_line_MHz": 3.9}, "As1": {"Vzz_1e21_V_per_m2": -0.3, "asymmetry": 0.26, "Vzz_axis": "at 90° to its shortest bond (to Hf)", "isotope": "75As", "quadrupole_coupling_size_MHz": 2.27, "highest_NQR_line_MHz": 1.15}, "As2": {"Vzz_1e21_V_per_m2": -0.25, "asymmetry": 0.23, "Vzz_axis": "at 58° to its shortest bond (to Hf)", "isotope": "75As", "quadrupole_coupling_size_MHz": 1.89, "highest_NQR_line_MHz": 0.953}}}, "ground_state": {"method": "r²SCAN", "program": "dft", "energy_above_hull_meV_per_atom": 0, "magnetic_order": "none"}, "notes_on_the_results": {"notes": ["At As1, a coarser mesh of k-points changes the gradient by 6%.", "At As2, a coarser mesh of k-points changes the gradient by 10%.", "By Löwdin's projections, As1's p orbital along the axis of Vzz holds 1.38 electrons, and the two across it 1.37 each on average; As2's p orbital along the axis of Vzz holds 1.37 electrons, and the two across it 1.37 each on average. These counts move charge from anions to cations, so they compare only between sites with like neighbours, and to about 0.03 electron. In our tests an imbalance of under 0.2 electron followed the gradient poorly.", "At Sc1, Sc2, Sc3 and Hf, a coarser mesh of k-points may change the gradient by up to a quarter, or by 0.04 × 10²¹ V/m² where it is small."]}, "run_times": {"this_property": ["r²SCAN single point with electric field gradients, 2 runs (12 atoms): 15 s (448 k-points) and 24 s (900 k-points) on 16 vCPUs (AMD EPYC).", "r²SCAN single point (12 atoms, 448 k-points): 23 s on 16 vCPUs (AMD EPYC).", "Together these used 17 vCPU-minutes."]}}